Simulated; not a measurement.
{"series": "Monolayers with Nb on the site of an anion", "what_changes": "the host", "about": "These values are gathered from the members' own records, and the series may have further members that aren't given here. A pair of members is compared in the methods that have both. The methods disagree on it if two put it in opposite orders, each by more than any stated margin, and it's otherwise too close to tell if one is within that margin. Signs are counted likewise. A percentage is null where the mean size is within the margin. Agreement between methods doesn't show that they're right.", "quantities": [{"quantity": "the neutral defect's formation energy, with every element from its own phase, in eV", "methods_and_checks": ["Plane-wave DFT, of single defects or pairs in free-standing monolayers, in cells of 72 to 252 sites at Γ, with no spin–orbit coupling. Each charge's lowest shape and spin was searched for, and charged cells are corrected to a lone defect. HSE06, r²SCAN+rVV10 and rev-vdW-DF2 are relaxed on their own lattices. The screened hybrid, whose exact exchange follows the sheet's screening, is a single point on HSE06's structure. X_Y is X on a site of Y, v a vacancy, ad an adatom and i an interstitial. The levels missed their lab check, by about 15% of the gap against 12 that were measured on substrates, and ordered those no better than chance. HSE06's type of doping was right in 24 of 26 cases. No formation energy was checked against a measurement."], "members": [{"member": "Nb_S in MoS₂", "HSE06": 3.93, "r²SCAN+rVV10": 4.17, "rev-vdW-DF2": 4.25}, {"member": "Nb_S in WS₂", "HSE06": 4.42, "r²SCAN+rVV10": 4.6, "rev-vdW-DF2": 4.68}, {"member": "Nb_Se in WSe₂", "HSE06": 4.21, "r²SCAN+rVV10": 4.31, "rev-vdW-DF2": 4.29}, {"member": "Nb_Se in MoSe₂", "HSE06": 3.91, "r²SCAN+rVV10": 4.06, "rev-vdW-DF2": 4.05}, {"member": "Nb_Te in MoTe₂", "HSE06": 3.1, "r²SCAN+rVV10": 3.24, "rev-vdW-DF2": 3.27}, {"member": "Nb_N in h-BN", "note": "At the charge 0 the same atoms were 0.5 eV lower as another defect, in HSE06, which isn't counted. The defect bends or strains the whole cell, so its energies depend on the cell's size, and a substrate would change them.", "HSE06": 10.54, "r²SCAN+rVV10": 10.89, "rev-vdW-DF2": 10.69}, {"member": "Nb_Se in InSe", "note": "At the charge 0 the same atoms were 1.7 eV lower as another defect, in HSE06, which isn't counted.", "HSE06": 5.35, "r²SCAN+rVV10": 5.44, "rev-vdW-DF2": 5.17}, {"member": "Nb_S in HfS₂", "HSE06": 5.89, "r²SCAN+rVV10": 6.06, "rev-vdW-DF2": 5.6}, {"member": "Nb_Se in PtSe₂", "note": "The defect overlaps its images, so this value depends on the cell's size. In r²SCAN+rVV10 it moves by +0.23 eV from Γ to the zone's boundary. At the charge 0 the same atoms were 1.2 eV lower as another defect, in HSE06, which isn't counted.", "HSE06": 2.26, "r²SCAN+rVV10": 2.34, "rev-vdW-DF2": 2.46}, {"member": "Nb_S in SnS₂", "note": "At the charge 0, r²SCAN+rVV10 has another shape or spin than HSE06, and rev-vdW-DF2 starts from that. At the charge 0 the same atoms were 2.5 eV lower as another defect, in HSE06, which isn't counted.", "HSE06": 2.91, "r²SCAN+rVV10": 3.24, "rev-vdW-DF2": 2.72}], "agreement": {"margin": 0.1, "all methods": {"on_each_member's_sign": {"agree": 10, "disagree": 0}, "on_each_pair's_order": {"agree": 42, "disagree": 0, "too_close_to_tell": 3}}, "r²SCAN+rVV10 against HSE06": {"on_each_member's_sign": {"agree": 10, "disagree": 0}, "on_each_pair's_order": {"agree": 43, "disagree": 0, "too_close_to_tell": 2}, "mean_difference": 0.183, "mean_absolute_difference_as_percent_of_the_mean_size": 3.9, "mean_absolute_difference_in_changes_between_members_as_percent_of_their_mean_size": 4.6}, "rev-vdW-DF2 against HSE06": {"on_each_member's_sign": {"agree": 10, "disagree": 0}, "on_each_pair's_order": {"agree": 43, "disagree": 0, "too_close_to_tell": 2}, "mean_difference": 0.066, "mean_absolute_difference_as_percent_of_the_mean_size": 4.3, "mean_absolute_difference_in_changes_between_members_as_percent_of_their_mean_size": 10.0}}}, {"quantity": "the (+1/0) level, in eV above the middle of each method's own gap", "methods_and_checks": ["Plane-wave DFT, of single defects or pairs in free-standing monolayers, in cells of 72 to 252 sites at Γ, with no spin–orbit coupling. Each charge's lowest shape and spin was searched for, and charged cells are corrected to a lone defect. HSE06, r²SCAN+rVV10 and rev-vdW-DF2 are relaxed on their own lattices. The screened hybrid, whose exact exchange follows the sheet's screening, is a single point on HSE06's structure. X_Y is X on a site of Y, v a vacancy, ad an adatom and i an interstitial. The levels missed their lab check, by about 15% of the gap against 12 that were measured on substrates, and ordered those no better than chance. HSE06's type of doping was right in 24 of 26 cases. No formation energy was checked against a measurement."], "members": [{"member": "Nb_S in MoS₂", "note": "HSE06's gap is 2.22 eV.", "HSE06": -0.17, "screened hybrid": -0.16, "r²SCAN+rVV10": -0.15, "rev-vdW-DF2": -0.08}, {"member": "Nb_S in WS₂", "note": "HSE06's gap is 2.36 eV.", "HSE06": -0.36, "screened hybrid": -0.35, "r²SCAN+rVV10": -0.33, "rev-vdW-DF2": -0.25}, {"member": "Nb_Se in WSe₂", "note": "HSE06's gap is 2.08 eV.", "HSE06": -0.26, "screened hybrid": -0.24, "r²SCAN+rVV10": -0.21, "rev-vdW-DF2": -0.14}, {"member": "Nb_Se in MoSe₂", "note": "HSE06's gap is 1.98 eV.", "HSE06": -0.12, "screened hybrid": -0.09, "r²SCAN+rVV10": -0.07, "rev-vdW-DF2": -0.01}, {"member": "Nb_Te in MoTe₂", "note": "HSE06's gap is 1.57 eV.", "HSE06": -0.16, "screened hybrid": -0.03, "r²SCAN+rVV10": -0.1, "rev-vdW-DF2": 0.04}, {"member": "Nb_N in h-BN", "note": "HSE06's gap is 5.67 eV. At the charge 0 the same atoms were 0.5 eV lower as another defect, in HSE06, which isn't counted.", "HSE06": -1.08, "screened hybrid": -0.89, "r²SCAN+rVV10": -1.4, "rev-vdW-DF2": -1.21}, {"member": "Nb_Se in InSe", "note": "HSE06's gap is 2.27 eV. At the charge 0 the same atoms were 1.7 eV lower as another defect, in HSE06, which isn't counted.", "HSE06": -0.22, "screened hybrid": -0.2, "r²SCAN+rVV10": -0.33, "rev-vdW-DF2": -0.31}, {"member": "Nb_S in HfS₂", "note": "HSE06's gap is 2.18 eV. At the charge +1, r²SCAN+rVV10 has another shape or spin than HSE06, and rev-vdW-DF2 starts from that.", "HSE06": 0.46, "screened hybrid": 0.4, "r²SCAN+rVV10": 0.3, "rev-vdW-DF2": 0.05}, {"member": "Nb_Se in PtSe₂", "note": "HSE06's gap is 1.98 eV. At the charge 0 the same atoms were 1.2 eV lower as another defect, in HSE06, which isn't counted.", "HSE06": -0.85, "screened hybrid": -0.75, "r²SCAN+rVV10": -0.69, "rev-vdW-DF2": -0.49}, {"member": "Nb_S in SnS₂", "note": "HSE06's gap is 2.52 eV. At the charge 0, r²SCAN+rVV10 has another shape or spin than HSE06, and rev-vdW-DF2 starts from that. At the charge 0 the same atoms were 2.5 eV lower as another defect, in HSE06, which isn't counted.", "HSE06": 0.45, "screened hybrid": 0.41, "r²SCAN+rVV10": 0.18}], "agreement": {"margin": 0.1, "all methods": {"on_each_member's_sign": {"agree": 6, "disagree": 0, "too_close_to_tell": 4}, "on_each_pair's_order": {"agree": 31, "disagree": 0, "too_close_to_tell": 14}}, "screened hybrid against HSE06": {"on_each_member's_sign": {"agree": 8, "disagree": 0, "too_close_to_tell": 2}, "on_each_pair's_order": {"agree": 34, "disagree": 0, "too_close_to_tell": 11}, "mean_difference": 0.041, "mean_absolute_difference_as_percent_of_the_mean_size": 14.8, "mean_absolute_difference_in_changes_between_members_as_percent_of_their_mean_size": 16.1}, "r²SCAN+rVV10 against HSE06": {"on_each_member's_sign": {"agree": 8, "disagree": 0, "too_close_to_tell": 2}, "on_each_pair's_order": {"agree": 33, "disagree": 0, "too_close_to_tell": 12}, "mean_difference": -0.049, "mean_absolute_difference_as_percent_of_the_mean_size": 29.8, "mean_absolute_difference_in_changes_between_members_as_percent_of_their_mean_size": 33.3}, "rev-vdW-DF2 against HSE06": {"on_each_member's_sign": {"agree": 5, "disagree": 0, "too_close_to_tell": 4}, "on_each_pair's_order": {"agree": 23, "disagree": 0, "too_close_to_tell": 13}, "mean_difference": 0.04, "mean_absolute_difference_as_percent_of_the_mean_size": 44.0, "mean_absolute_difference_in_changes_between_members_as_percent_of_their_mean_size": 51.0}}}, {"quantity": "the (0/-1) level, in eV above the middle of each method's own gap", "methods_and_checks": ["Plane-wave DFT, of single defects or pairs in free-standing monolayers, in cells of 72 to 252 sites at Γ, with no spin–orbit coupling. Each charge's lowest shape and spin was searched for, and charged cells are corrected to a lone defect. HSE06, r²SCAN+rVV10 and rev-vdW-DF2 are relaxed on their own lattices. The screened hybrid, whose exact exchange follows the sheet's screening, is a single point on HSE06's structure. X_Y is X on a site of Y, v a vacancy, ad an adatom and i an interstitial. The levels missed their lab check, by about 15% of the gap against 12 that were measured on substrates, and ordered those no better than chance. HSE06's type of doping was right in 24 of 26 cases. No formation energy was checked against a measurement."], "members": [{"member": "Nb_S in MoS₂", "note": "HSE06's gap is 2.22 eV.", "HSE06": 1.2, "screened hybrid": 1.2, "r²SCAN+rVV10": 1.11, "rev-vdW-DF2": 1.01}, {"member": "Nb_S in WS₂", "note": "HSE06's gap is 2.36 eV.", "HSE06": 1.19, "screened hybrid": 1.19, "r²SCAN+rVV10": 1.13, "rev-vdW-DF2": 1.01}, {"member": "Nb_Se in WSe₂", "note": "HSE06's gap is 2.08 eV.", "HSE06": 1.02, "screened hybrid": 1.03, "r²SCAN+rVV10": 0.96, "rev-vdW-DF2": 0.84}, {"member": "Nb_Se in MoSe₂", "note": "HSE06's gap is 1.98 eV.", "HSE06": 0.9, "screened hybrid": 1.06, "r²SCAN+rVV10": 0.88, "rev-vdW-DF2": 0.78}, {"member": "Nb_Te in MoTe₂", "note": "HSE06's gap is 1.57 eV.", "HSE06": 0.34, "screened hybrid": 0.39, "r²SCAN+rVV10": 0.35, "rev-vdW-DF2": 0.3}, {"member": "Nb_N in h-BN", "note": "HSE06's gap is 5.67 eV. At the charge 0 the same atoms were 0.5 eV lower as another defect, in HSE06, which isn't counted.", "HSE06": 1.49, "screened hybrid": 1.75, "r²SCAN+rVV10": 1.14, "rev-vdW-DF2": 1.14}, {"member": "Nb_Se in InSe", "note": "HSE06's gap is 2.27 eV. At the charge -1, r²SCAN+rVV10 has another shape or spin than HSE06, and rev-vdW-DF2 starts from that. At the charge 0 the same atoms were 1.7 eV lower as another defect, in HSE06, which isn't counted.", "HSE06": 0.94, "screened hybrid": 0.97, "r²SCAN+rVV10": 0.89, "rev-vdW-DF2": 0.96}, {"member": "Nb_S in HfS₂", "note": "HSE06's gap is 2.18 eV.", "HSE06": 0.89, "screened hybrid": 0.88, "r²SCAN+rVV10": 0.78, "rev-vdW-DF2": 0.58}, {"member": "Nb_Se in PtSe₂", "note": "HSE06's gap is 1.98 eV. At the charge 0 the same atoms were 1.2 eV lower as another defect, in HSE06, which isn't counted.", "HSE06": 0.5, "screened hybrid": 0.49, "r²SCAN+rVV10": 0.47, "rev-vdW-DF2": 0.22}, {"member": "Nb_S in SnS₂", "note": "HSE06's gap is 2.52 eV. At the charge 0, r²SCAN+rVV10 has another shape or spin than HSE06, and rev-vdW-DF2 starts from that. At the charge 0 the same atoms were 2.5 eV lower as another defect, in HSE06, which isn't counted. At the charge -1 the same atoms were 1.7 eV lower as another defect, in r²SCAN+rVV10's rough search, which isn't counted.", "HSE06": 1.04, "screened hybrid": 1.0, "r²SCAN+rVV10": 0.94, "rev-vdW-DF2": 0.91}], "agreement": {"margin": 0.1, "all methods": {"on_each_member's_sign": {"agree": 10, "disagree": 0}, "on_each_pair's_order": {"agree": 29, "disagree": 0, "too_close_to_tell": 16}}, "screened hybrid against HSE06": {"on_each_member's_sign": {"agree": 10, "disagree": 0}, "on_each_pair's_order": {"agree": 35, "disagree": 0, "too_close_to_tell": 10}, "mean_difference": 0.045, "mean_absolute_difference_as_percent_of_the_mean_size": 6.0, "mean_absolute_difference_in_changes_between_members_as_percent_of_their_mean_size": 24.9}, "r²SCAN+rVV10 against HSE06": {"on_each_member's_sign": {"agree": 10, "disagree": 0}, "on_each_pair's_order": {"agree": 34, "disagree": 0, "too_close_to_tell": 11}, "mean_difference": -0.086, "mean_absolute_difference_as_percent_of_the_mean_size": 9.3, "mean_absolute_difference_in_changes_between_members_as_percent_of_their_mean_size": 25.2}, "rev-vdW-DF2 against HSE06": {"on_each_member's_sign": {"agree": 10, "disagree": 0}, "on_each_pair's_order": {"agree": 32, "disagree": 0, "too_close_to_tell": 13}, "mean_difference": -0.176, "mean_absolute_difference_as_percent_of_the_mean_size": 18.9, "mean_absolute_difference_in_changes_between_members_as_percent_of_their_mean_size": 35.9}}}]}